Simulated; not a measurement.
{"formula": "BaCrAsO6", "space_group": "P312", "property": "lattice thermal conductivity", "of": {"temperature_K": 600}, "method": {"name": "the phonons' Boltzmann equation with three-phonon, four-phonon and isotope scattering but none by spins, and wave-like tunnelling between branches, on forces from r²SCAN+U", "program": "The DFT code, phono3py 4.13 and FourPhonon 1.3, with our own scripts for the force constants", "known_error": "In our test of r²SCAN near 300 K on 7 crystals with such strongly damped phonons, it was typically a factor of 1.4 from the measured value, and mostly too low. None of those was a metal or a magnet, or held hydrogen."}, "notes": ["The crystal is taken as perfectly ordered, and any mixing of its elements on one kind of site, as in a solid solution, would usually lower the conductivity, and greatly if their masses differ widely.", "The conductivity is a mean over directions, for the perfect lattice as it is at 0 K, whether or not that survives to this temperature.", "The force constants were fitted to the forces in 78 randomly displaced supercells, with Born charges found by perturbation theory with PBEsol+U, on the crystal as relaxed in that, with a U of 2.8 eV on Cr.", "The strongest bonds set the cubic forces' share, which says little of a loosely held atom.", "The carriers' medians are weighted by the heat that each mode carries, and that of the free path needn't be the product of the other two. These medians follow whichever modes still carry the heat, so more scattering can raise them.", "The carriers' speed along a direction is only its part that way, and the figures that name no direction are of the mean.", "Branches are counted from the lowest at each wavevector.", "The phonons' mesh has 1,089 wavevectors, and a listed mode's share of the heat is that of all its equivalent wavevectors together. The modes nearest Γ also stand for the longer waves that the mesh misses, so their shares, and those of the lowest frequencies, depend on the mesh.", "Tunnelling between branches is in the conductivity, and is left out of the shares of the heat and of the medians.", "The heat capacity and the diffusivity too are the vibrations' alone.", "Wavevectors q are in the reciprocal axes of the conventional cell.", "The remaining notes are on the crystal's structure and ground state.", "In our tests on oxides, the gap in r²SCAN with a U missed measured ones by 0.5 eV on average, and was about as often too wide as too narrow.", "r²SCAN+U can choose the wrong magnetic order, or give one to a crystal that really has none."], "caution": "Some of these results are doubtful; see the notes after them.", "structure": {"cell": {"a": 4.968, "c": 5.719}, "sites": [["Ba", "1a", 0, 0, 0], ["Cr", "1d", "1/3", "2/3", 0.5], ["As", "1f", "2/3", "1/3", 0.5], ["O", "6l", 0.407, 0.0038, 0.6858]], "relaxed_in": "r²SCAN+U (U = 1 eV on Cr)", "starting_structure": "a calculated one from the Alexandria database"}, "values": {"conductivity_W_per_m_K": 2.6, "conductivity_by_axis_W_per_m_K": {"a": 3.2, "b": 3.2, "c": 1.6}, "isotopically_pure_conductivity_W_per_m_K": 2.6, "conductivity_in_100_nm_grains_W_per_m_K": 2.3, "conductivity_by_axis_within_one_100_nm_grain_W_per_m_K": {"a": 2.8, "b": 2.8, "c": 1.2}, "frequency_below_which_heat_is_carried_in_100_nm_grains_cm-1": {"50%": 67, "90%": 326}, "percent_of_heat_by_the_lowest_three_branches_in_100_nm_grains": 66, "lattice_thermal_diffusivity_mm2_per_s": 0.95, "isochoric_heat_capacity_MJ_per_m3_K": 2.78, "heat_carriers": {"median_free_path_nm": 8.9, "median_speed_km_per_s": 2.9, "median_lifetime_ps": 3.7, "percent_of_heat_capacity_that_carries_half_the_heat": 1.5}, "heat_carriers_along_the_best_direction": {"median_speed_km_per_s": 2.3, "median_lifetime_ps": 3.0, "percent_of_heat_capacity_that_carries_half_the_heat": 1.2}, "heat_carriers_along_the_worst_direction": {"median_speed_km_per_s": 2.3, "median_lifetime_ps": 5.9, "percent_of_heat_capacity_that_carries_half_the_heat": 0.31}, "frequency_below_which_heat_is_carried_cm-1": {"50%": 59, "90%": 227}, "percent_of_heat_by_frequency_cm-1": {"0 to 50": 35, "50 to 100": 39, "100 to 150": 9, "150 to 200": 6, "200 to 250": 3, "250 to 300": 0, "300 to 350": 2, "350 to 400": 2, "400 to 450": 0, "over 450": 5}, "percent_of_heat_by_branch": {"1": 24, "2": 20, "3": 28, "4": 3, "5": 5, "6": 6, "7 to 27": 14}, "modes_that_carry_the_most_heat": [{"branch": 3, "at": "q = (1/11, 0, 0)", "equivalent_wavevectors": 6, "frequency_cm-1": 48, "speed_km_per_s": 6.2, "lifetime_ps": 13, "percent_of_heat": 8.0}, {"branch": 3, "at": "q = (1/11, 0, 1/9)", "equivalent_wavevectors": 12, "frequency_cm-1": 54, "speed_km_per_s": 5.7, "lifetime_ps": 5.7, "percent_of_heat": 5.0}, {"branch": 2, "at": "q = (1/11, 0, 1/9)", "equivalent_wavevectors": 12, "frequency_cm-1": 31, "speed_km_per_s": 3.1, "lifetime_ps": 15, "percent_of_heat": 4.1}, {"branch": 3, "at": "q = (0, 0, 1/9)", "equivalent_wavevectors": 2, "frequency_cm-1": 33, "speed_km_per_s": 4.9, "lifetime_ps": 27, "percent_of_heat": 3.6}, {"branch": 1, "at": "q = (1/11, 0, 1/9)", "equivalent_wavevectors": 12, "frequency_cm-1": 28, "speed_km_per_s": 3.7, "lifetime_ps": 8.6, "percent_of_heat": 3.2}, {"branch": 2, "at": "q = (1/11, 0, 0)", "equivalent_wavevectors": 6, "frequency_cm-1": 27, "speed_km_per_s": 3.8, "lifetime_ps": 7.0, "percent_of_heat": 1.6}, {"branch": 2, "at": "q = (1/11, 0, 2/9)", "equivalent_wavevectors": 12, "frequency_cm-1": 50, "speed_km_per_s": 3.0, "lifetime_ps": 7.8, "percent_of_heat": 1.5}, {"branch": 1, "at": "q = (1/11, 0, 2/9)", "equivalent_wavevectors": 12, "frequency_cm-1": 37, "speed_km_per_s": 3.3, "lifetime_ps": 5.8, "percent_of_heat": 1.3}], "heat_capacity_weighted_anharmonic_linewidth_percent_of_frequency": 5.3, "cubic_forces_at_classical_thermal_displacements_percent_of_harmonic": 19, "four_phonon_percent_of_heat_carrying_phonons_scattering": 11, "tunnelling_percent_of_conductivity": 19}, "ground_state": {"method": "r²SCAN+U", "program": "dft", "energy_above_hull_meV_per_atom": 120, "magnetic_order": "antiferromagnetic"}, "notes_on_the_results": {"notes": ["The forces are those of the antiferromagnetic state that was calculated, at 0 K. Its spins or orbitals then have less symmetry than the crystal, so the fit averages the force constants over their domains, and misses the harmonic forces by 1.1%. Heat that the spins carry is left out, and so is their scattering of phonons. That scattering would lower the lattice's part, above all where the spins are disordered. In our test at 300 K, MnF₂, MnO and MnTe, and NiO and Fe₂O₃ with a U, came out at 0.7 to 1.4 times their measured conductivities, but Cr₂O₃ at 3.4 times.", "The conductivity would be 11% higher without four-phonon scattering, and 1% lower in the relaxation-time approximation.", "Our own correction for the longest sound waves, which phono3py's mesh samples poorly, gives 9% of the conductivity.", "The grains' walls are taken to scatter every phonon. The conductivity in grains includes 0.51 W/(m K) of tunnelling, which was calculated again with the walls' scattering added to the modes' widths. The values by axis within one grain include tunnelling.", "Tunnelling isn't calculated again for the mean values without four-phonon scattering and with one isotope of each element, but is held at 0.51 W/(m K).", "By the fitted force constants, the lowest optical mode at Γ is 94 cm⁻¹, moving the atoms mostly perpendicular to c, with 62% of its kinetic energy on Ba, 17% on O and 13% on As; and the lowest mode of the waves that double the cell, at L, is 45 cm⁻¹, moving the atoms mostly perpendicular to c, with 46% of its kinetic energy on Ba, 29% on O and 15% on As. A mode can be low because its atoms are heavy, so these shares needn't show which atom is held most loosely.", "At 600 K its phonons are strongly damped. Heat then also shifts their frequencies, which is left out, and can change the value by a third or more.", "A separate calculation of its harmonic spectrum, by frozen waves, found no imaginary mode at its own wavevectors."]}, "run_times": {"this_property": ["Drawing of randomly displaced supercells: 2 s on 4 vCPUs (Intel Xeon).", "r²SCAN+U single point, 82 runs (spin-polarised): from 20 s (54 atoms, 2×2×2 k-mesh) to 2.0 min (90 atoms, 18 k-points) on 16 vCPUs, summing to 67 min.", "PBEsol+U single point, 4 runs (18 atoms, spin-polarised): from 13 s (24 k-points, light settings) to 20 s (36 k-points) on 4 vCPUs (AMD EPYC), summing to 63 s.", "PBEsol+U single point (18 atoms, 168 k-points, spin-polarised): 25 s on 16 vCPUs (AMD EPYC).", "PBEsol+U search for the lowest filling of the orbitals, 2 runs (18 atoms, 12 k-points, spin-polarised, light settings): 8 to 36 s each on 4 vCPUs (AMD EPYC).", "PBEsol+U relaxation (18 atoms, 36 k-points, spin-polarised, 6 steps): 16 s on 16 vCPUs (AMD EPYC).", "PBEsol+U single point with band energies, 3 runs (18 atoms, 168 k-points, spin-polarised): from 23 s (bands at 27 k-points) to 46 s (bands at 106 k-points) on 16 vCPUs (AMD EPYC), summing to 94 s.", "PBEsol+U DFPT permittivity and Born charges with their ground state (18 atoms, 96 k-points, further k-points of its own for the field's response, spin-polarised): 35 s on 16 vCPUs (AMD EPYC).", "phono3py and FourPhonon, phonon Boltzmann transport with three-phonon scattering and randomly sampled four-phonon processes, after a fit of force constants to given forces (9 atoms, 1,089 three-phonon q-points): 4.7 min on 16 vCPUs (AMD EPYC).", "Together these used 20 vCPU-hours."]}}